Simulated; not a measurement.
{"formula": "BiAuCl6", "space_group": "P-1", "property": "surface energy and band edges", "of": {"face": "(1 -1 1)", "terminations": ["Cl, with Cl at 2.01 Å beneath it as cut", "3 Cl, with 2 Cl at 0.28 Å, BiCl at 0.77 Å, Cl at 0.91 Å, 2 Cl at 1.13 Å and AuCl at 1.63 Å beneath it as cut"]}, "method": {"name": "r²SCAN+rVV10 on a slab", "program": "dft"}, "notes": ["The cut isn't flat, but goes round some atoms.", "The cut breaks 2.8 Bi–Cl (2.84 to 3.03 Å) bonds per nm², for the two new faces together.", "The slab's two sides differ, so its energy and stress are their means, and any pair of numbers is in the order of the terminations.", "The slab is bare and stoichiometric. A learned potential (PET-OMat) chose its cut.", "The values leave out spin–orbit coupling.", "The remaining notes are on the crystal's structure and ground state.", "In our tests on compounds of Rh, Ir, Pd, Pt or Au with oxygen or a halogen, the gap in r²SCAN+rVV10 was typically 30 to 50% narrower than HSE06's, which may itself be too wide."], "caution": "Some of these results are doubtful; see the notes after them.", "structure": {"cell": {"a": 6.869, "b": 10.105, "c": 13.688, "alpha": 105.51, "beta": 94.56, "gamma": 109.81}, "sites": [["Bi", "2i", 0.0259, 0.6866, 0.1297], ["Bi", "2i", 0.4069, 0.0737, 0.3791], ["Au", "1a", 0, 0, 0], ["Au", "1h", 0.5, 0.5, 0.5], ["Au", "2i", 0.2987, 0.6358, 0.7672], ["Cl", "2i", 0.0114, 0.942, 0.2754], ["Cl", "2i", 0.0472, 0.4661, 0.2176], ["Cl", "2i", 0.2249, 0.2857, 0.4896], ["Cl", "2i", 0.2427, 0.9522, 0.5146], ["Cl", "2i", 0.246, 0.9024, 0.0342], ["Cl", "2i", 0.2575, 0.1995, 0.9767], ["Cl", "2i", 0.2503, 0.8445, 0.7537], ["Cl", "2i", 0.2688, 0.5657, 0.0206], ["Cl", "2i", 0.2714, 0.6209, 0.4983], ["Cl", "2i", 0.342, 0.4218, 0.7739], ["Cl", "2i", 0.3564, 0.2619, 0.2473], ["Cl", "2i", 0.4086, 0.8145, 0.261]], "relaxed_in": "r²SCAN+rVV10", "starting_structure": "a measured one from the Crystallography Open Database", "slab": {"atoms": 96, "thickness_A": 17.6, "surface_cell": {"a": 10.11, "b": 14.68, "gamma": 76.7}}}, "values": {"mean_surface_energy_J_per_m2": null, "ionisation_energy_eV": null, "electron_affinity_eV": null}, "ground_state": {"method": "r²SCAN+rVV10", "program": "dft", "energy_above_hull_meV_per_atom": 0, "magnetic_order": "none"}, "notes_on_the_results": {"notes": ["As cut, the slab has an electric field inside, from a polar cut or from charge that passes between its sides, and it wasn't relaxed. Another termination of this face needn't have one. Such a field tilts a slab's levels, and makes its energy depend on its thickness. So its figures are unreliable, and none is given as a value."], "on_the_method": {"known_error": "None applies, since it gives no value."}}, "run_times": {"this_property": ["The learned potential PET-OMat, first guess at the structure, which DFT may not use (32 atoms): 12 s on 4 vCPUs (Intel Xeon).", "The learned potential PET-OMat, screening and relaxations of candidate slabs, 5 runs: from 3.0 min (at most 128 atoms, 1 face) to 8.8 min (at most 128 atoms, 13 faces) on 16 vCPUs, summing to 24 min.", "r²SCAN+rVV10 relaxation in a fixed cell, 7 runs (cell with vacuum): from 2.0 min (64 atoms, 4 k-points, 9 steps) to 9.5 min (192 atoms, 4 k-points, 11 steps) on 16 vCPUs, summing to 32 min.", "r²SCAN+rVV10 single point, 26 runs: from 10 s (32 atoms, 12 k-points) to 8.8 min (96 atoms, 24 k-points, cell with vacuum) on 16 vCPUs, summing to 61 min.", "r²SCAN+rVV10 single point with band energies, 5 runs: from 14 s (32 atoms, 18 k-points, bands at 1 k-point) to 10 min (192 atoms, 4 k-points, bands at 10 k-points, cell with vacuum) on 16 vCPUs (Intel Xeon), summing to 19 min.", "HSE06 single point with band energies (32 atoms, 8 k-points, bands at 3 k-points): 43 s on 32 vCPUs (Intel Xeon).", "HSE06 single point, 3 runs (cell with vacuum): from 5.2 min (96 atoms, 2 k-points) to 23 min (96 atoms, 4 k-points) on 16 vCPUs (Intel Xeon), summing to 41 min.", "Together these used 48 vCPU-hours.", "These runs were for 8 cuts of its faces together."]}}